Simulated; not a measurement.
{"formula": "Y2ScZnC", "space_group": "P4/mmm", "property": "magnetic ground state among collinear orders", "method": {"name": "r²SCAN", "program": "dft", "known_error": "On metals with no moment on V to Ni or in an f shell in our tests, it told rightly whether a magnet has a net moment or is an antiferromagnet in 4 of 7, gave moments to 7 of 18 that have no magnetic order, and made weak magnets' moments several times too large. Its competing phases and elements may have used any of our builds. Put on one zero, their energies agreed within 0.13 meV per atom in nine of ten, but about one magnetic run in fifty ended in another state."}, "notes": ["The moments are spins alone, and a site's is that within a sphere whose radius is about 0.4 of its atom's shortest bond.", "This is the lowest state found from 19 collinear starts."], "structure": {"cell": {"a": 4.935, "c": 4.42}, "sites": [["Y", "2e", 0, 0.5, 0.5], ["Sc", "1a", 0, 0, 0], ["Zn", "1c", 0.5, 0.5, 0], ["C", "1b", 0, 0, 0.5]], "relaxed_in": "r²SCAN", "starting_structure": "a calculated one from the Alexandria database"}, "values": {"magnetic_order": "antiferromagnetic", "kind_of_order_is_decided_in_this_method": true, "net_moment_μB_per_formula_unit": 0.0, "site_moments_μB": {"Sc": [0.01, -0.01], "Zn": [0.12, -0.12]}}, "ground_state": {"method": "r²SCAN", "program": "dft", "energy_above_hull_meV_per_atom": null}, "notes_on_the_results": {"notes": ["The spin density's absolute value adds up to 0.48 μB per formula unit, and the moments within atomic spheres, without their signs, to 0.13. Before it's relaxed, this state lies 1.2 meV per atom below the one without spin, and 1.4 on a finer k-mesh. DFT often gives a metal weak moments that the real one lacks, so this one's may not be real.", "The energy above the hull has no value, since the competing phases weren't searched for spins that no one atom holds, which could lower them too. The crystal's state without spin lies at least 39 meV per atom above the hull, by our list of measured and predicted phases in the same method, and perhaps much more."]}}